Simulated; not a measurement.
{"formula": "Ba2PdH2S10O34", "space_group": "P-1", "property": "elastic stiffness", "method": {"name": "r²SCAN, from the stresses under strains of about 1% with the atoms relaxed, at 0 K", "program": "dft", "known_error": "In our tests of r²SCAN on semiconductors and insulators without moments, the bulk modulus was typically 6% from the measured one (167 crystals), and the shear modulus 4%, mostly too high (57)."}, "notes": ["The constants are the independent ones, in Voigt's notation, with x along a and y in the plane of a and b.", "The first three moduli are a polycrystal's, as Hill's means of Reuss's and Voigt's bounds, and they give the sound speeds and the Debye temperature. The hydrostatic bulk modulus is a single crystal's, in the limit of zero pressure. The minimum conductivity is Cahill's estimate of what vibrations alone would carry in the same solid fully disordered, at high temperature, and isn't the crystal's.", "An elastically stable crystal can still have unstable vibrations.", "The remaining notes are on the crystal's structure and ground state.", "In our tests on compounds of Rh, Ir, Pd, Pt or Au with oxygen or a halogen, the gap in r²SCAN was typically 30 to 50% narrower than HSE06's, which may itself be too wide."], "caution": "Some of these results are doubtful; see the notes after them.", "structure": {"cell": {"a": 8.954, "b": 9.35, "c": 9.476, "alpha": 119.78, "beta": 97.33, "gamma": 92.14}, "sites": [["Ba", "2i", 0.2616, 0.2847, 0.587], ["Pd", "1a", 0, 0, 0], ["H", "2i", 0.4221, 0.0933, 0.9388], ["S", "2i", 0.0737, 0.8285, 0.2077], ["S", "2i", 0.1341, 0.7428, 0.708], ["S", "2i", 0.3012, 0.5944, 0.0974], ["S", "2i", 0.3536, 0.3802, 0.2299], ["S", "2i", 0.387, 0.9244, 0.6774], ["O", "2i", 0.0013, 0.2366, 0.7082], ["O", "2i", 0.019, 0.7792, 0.6149], ["O", "2i", 0.0355, 0.1519, 0.9103], ["O", "2i", 0.128, 0.5775, 0.6798], ["O", "2i", 0.1511, 0.6659, 0.0675], ["O", "2i", 0.1685, 0.8729, 0.8859], ["O", "2i", 0.1945, 0.9603, 0.3006], ["O", "2i", 0.2433, 0.5088, 0.1905], ["O", "2i", 0.265, 0.3552, 0.3334], ["O", "2i", 0.2817, 0.0294, 0.6629], ["O", "2i", 0.295, 0.7566, 0.6442], ["O", "2i", 0.3209, 0.4723, 0.9355], ["O", "2i", 0.3488, 0.2386, 0.068], ["O", "2i", 0.4204, 0.7231, 0.2022], ["O", "2i", 0.4709, 1, 0.8539], ["O", "2i", 0.4942, 0.8623, 0.5688], ["O", "2i", 0.4987, 0.4777, 0.3083]], "relaxed_in": "r²SCAN", "starting_structure": "a calculated one from the Materials Project"}, "values": {"bulk_modulus_GPa": 27.4, "shear_modulus_GPa": 11.5, "young_modulus_GPa": 30.3, "poisson_ratio": 0.32, "elastically_stable": true, "elastic_constants_GPa": {"C11": 44.5, "C12": 23.8, "C13": 15.8, "C22": 53.7, "C23": 23.4, "C33": 47.3, "C44": 10.8, "C55": 12.2, "C66": 20.4, "C14": 6.5, "C15": -9.6, "C16": -1.8, "C24": -5.7, "C25": -2.8, "C26": -10.8, "C34": 1.0, "C35": -4.0, "C36": -1.3, "C45": 0.5, "C46": 0.8, "C56": 2.8}, "density_g_per_cm3": 3.05, "hydrostatic_bulk_modulus_GPa": 24.7, "bulk_modulus_bounds_GPa": [24.7, 30.2], "shear_modulus_bounds_GPa": [8.9, 14.2], "universal_anisotropy_index": 3.2, "bulk_over_shear_modulus": 2.38, "young_moduli_along_x_y_z_GPa": [18.6, 21.4, 34.3], "linear_compressibilities_along_x_y_z_per_TPa": [24.6, 0.86, 15.0], "longitudinal_sound_speed_km_per_s": 3.74, "transverse_sound_speed_km_per_s": 1.94, "mean_sound_speed_km_per_s": 2.17, "debye_temperature_K": 270, "minimum_lattice_thermal_conductivity_W_per_m_K": 0.74}, "ground_state": {"method": "r²SCAN", "program": "dft", "energy_above_hull_meV_per_atom": 0, "magnetic_order": "none"}, "notes_on_the_results": {"notes": ["The crystal is so anisotropic that its polycrystal's shear modulus, and what follows from that, is only a rough guide."]}, "run_times": {"this_property": ["r²SCAN relaxation in a fixed cell for the elastic constants, 13 runs (49 atoms, 36 k-points): from 63 s (9 steps) to 5.8 min (12 steps) on 16 vCPUs, summing to 37 min."]}}